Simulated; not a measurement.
{"formula": "La4Zn2InAl", "space_group": "R-3m", "property": "relaxed structure and formation energy", "method": {"name": "r²SCAN", "program": "dft", "known_error": "On alloys and other crystals with few anions or none in our tests, it missed measured formation enthalpies by 0.05 eV per atom and volumes by 1.5% on average. Its competing phases and elements may have used any of our builds. Put on one zero, their energies agreed within 0.13 meV per atom in nine of ten, but about one magnetic run in fifty ended in another state."}, "notes": ["A learned potential took the relaxation's first steps, and DFT finished it. No distortion of lower symmetry was looked for, except any that an order of spins or orbitals brings, so the crystal may be unstable against one.", "The hull is built from a list of measured and predicted phases of these elements, in the same method. Most of those were relaxed by a learned potential and then loosely by DFT, which in a few left the potential's cell as it was.", "The states at the Fermi level are averaged over about 0.1 eV.", "A label such as La1 counts that element's sites, in the structure's order.", "Our list of phases has no other structure of this formula, so none was compared."], "structure": {"cell": {"a": 5.42, "c": 26.626}, "sites": [["La", "6c", 0, 0, 0.1285], ["La", "6c", 0, 0, 0.3783], ["Zn", "6c", 0, 0, 0.2503], ["In", "3a", 0, 0, 0], ["Al", "3b", 0, 0, 0.5]], "relaxed_in": "r²SCAN", "before_relaxation": {"source": "a calculated one from the Alexandria database", "space_group": "R-3m", "cell": {"a": 5.416, "c": 26.597}, "sites": [["La", "6c", 0, 0, 0.1286], ["La", "6c", 0, 0, 0.3784], ["Zn", "6c", 0, 0, 0.2512], ["In", "3a", 0, 0, 0], ["Al", "3b", 0, 0, 0.5]]}}, "values": {"formation_energy_eV_per_atom": -0.416, "energy_above_hull_meV_per_atom": 37, "cohesive_energy_eV_per_atom": 3.5, "band_gap_eV": 0.0, "states_at_fermi_level_per_eV_per_atom": 1.03, "unenhanced_sommerfeld_coefficient_mJ_per_K2_per_mol_of_atoms": 2.42, "density_g_per_cm3": 6.09, "volume_Å3_per_atom": 28.23, "magnetic_order": "none", "dimensions_of_bonding": 3, "is_polar": false, "nearest_neighbours_Å": {"La–Al": 3.24, "La–Zn": 3.24, "La–In": 3.35}, "neighbours": {"La1": "4 Zn (1 at 3.24 and 3 at 3.36 Å), 3 Al at 3.29 Å, 1 In at 3.42 Å and 6 La (3 at 3.73 and 3 at 3.84 Å)", "La2": "1 Al at 3.24 Å, 4 Zn (3 at 3.29 and 1 at 3.41 Å), 3 In at 3.35 Å and 6 La (3 at 3.84 and 3 at 3.94 Å)", "Zn": "8 La at 3.24 to 3.41 Å", "In": "8 La (6 at 3.35 and 2 at 3.42 Å)", "Al": "8 La (2 at 3.24 and 6 at 3.29 Å) [cube]"}, "shortest_distances_of_other_pairs_Å": {"Zn–In": 3.83, "Zn–Al": 3.84}, "lowest_mixture_of_other_formulas": [{"formula": "La5In3", "space_group": "I4/mcm", "share_of_atoms": 0.333, "formation_energy_eV_per_atom": -0.547, "structure_is_by_analogy": true}, {"formula": "LaAl", "space_group": "Cmcm", "share_of_atoms": 0.25, "formation_energy_eV_per_atom": -0.466, "structure_is_from": "the Materials Project"}, {"formula": "LaZn2", "space_group": "Imma", "share_of_atoms": 0.25, "formation_energy_eV_per_atom": -0.4, "structure_is_from": "the Materials Project"}, {"formula": "LaZn", "space_group": "Pm-3m", "share_of_atoms": 0.167, "formation_energy_eV_per_atom": -0.329, "structure_is_from": "the Materials Project"}], "energy_above_that_mixture_meV_per_atom": 37}, "notes_on_the_results": {"notes": ["The formation energy is relative to double hcp La, hcp Zn, tetragonal In and fcc Al.", "No lower state came from starting with parallel or opposed spins."]}, "run_times": {"relaxation_and_ground_state": ["The learned potential PET-MAD, first guess at the structure, which DFT may not use (8 atoms): 13 s on 4 vCPUs (Intel Xeon).", "r²SCAN single point, 9 runs (8 atoms): from 8 s (196 k-points, light settings) to 27 s (196 k-points, spin-polarised, light settings) on 4 vCPUs (AMD EPYC), summing to 2.7 min.", "r²SCAN single point, 2 runs (16 atoms, 98 k-points, spin-polarised, light settings): 10 to 11 s each on 16 vCPUs (AMD EPYC).", "r²SCAN relaxation (8 atoms, 196 k-points, 5 steps): 8 s on 16 vCPUs (AMD EPYC).", "r²SCAN single point with band energies (8 atoms, 242 k-points, bands at 98 k-points): 10 s on 16 vCPUs (AMD EPYC).", "Together these used 22 vCPU-minutes."]}}